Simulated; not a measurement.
{"formula": "MnRhGa2", "space_group": "P4/mmm", "property": "relaxed structure and formation energy", "method": {"name": "r²SCAN", "program": "dft", "known_error": "On magnetic metals in our tests, it missed measured formation enthalpies by 0.08 eV per atom and volumes by 2% on average. Its competing phases and elements may have used any of our builds. Put on one zero, their energies agreed within 0.13 meV per atom in nine of ten, but about one magnetic run in fifty ended in another state."}, "notes": ["A learned potential took the relaxation's first steps, and DFT finished it. No distortion of lower symmetry was looked for, except any that an order of spins or orbitals brings, so the crystal may be unstable against one.", "The hull is built from a list of measured and predicted phases of these elements, in the same method. Most of those were relaxed by a learned potential and then loosely by DFT, which in a few left the potential's cell as it was.", "In our tests the cohesive energies of 22 transition metals missed by 0.4 eV per atom on average, and a compound carries its elements' errors in proportion.", "The states at the Fermi level are averaged over about 0.1 eV.", "The formation energy is relative to antiferromagnetic δ-Mn (lower in r²SCAN than its usual form), fcc Rh and α-Ga.", "Our list of phases has no other structure of this formula, so none was compared.", "r²SCAN can give a metal moments that are too large, or that the real one lacks, and can choose the wrong order."], "structure": {"cell": {"a": 2.893, "c": 6.579}, "sites": [["Mn", "1a", 0, 0, 0], ["Rh", "1b", 0, 0, 0.5], ["Ga", "2h", 0.5, 0.5, 0.2586]], "relaxed_in": "r²SCAN", "before_relaxation": {"source": "a calculated one from the Alexandria database", "space_group": "P4/mmm", "cell": {"a": 2.904, "c": 6.514}, "sites": [["Mn", "1a", 0, 0, 0], ["Rh", "1b", 0, 0, 0.5], ["Ga", "2h", 0.5, 0.5, 0.2506]]}}, "values": {"formation_energy_eV_per_atom": -0.428, "energy_above_hull_meV_per_atom": 66, "cohesive_energy_eV_per_atom": 4.01, "band_gap_eV": 0.0, "states_at_fermi_level_per_eV_per_atom": 0.37, "unenhanced_sommerfeld_coefficient_mJ_per_K2_per_mol_of_atoms": 0.87, "density_g_per_cm3": 8.97, "volume_Å3_per_atom": 13.77, "magnetic_order": "ferromagnetic", "kind_of_order_is_decided_in_this_method": true, "net_moment_μB_per_formula_unit": 2.79, "dimensions_of_bonding": 3, "is_polar": false, "nearest_neighbours_Å": {"Rh–Ga": 2.59, "Mn–Ga": 2.66}, "neighbours": {"Mn": "8 Ga at 2.66 Å and 4 Mn at 2.89 Å", "Rh": "8 Ga at 2.59 Å and 4 Rh at 2.89 Å", "Ga": "4 Rh at 2.59 Å, 4 Mn at 2.66 Å and 4 Ga at 2.89 Å"}, "shortest_distances_of_other_pairs_Å": {"Mn–Rh": 3.29}, "lowest_mixture_of_other_formulas": [{"formula": "MnGa", "space_group": "P4/mmm", "share_of_atoms": 0.429, "formation_energy_eV_per_atom": -0.236, "structure_is_from": "the Materials Project"}, {"formula": "Rh3Ga5", "space_group": "P-1", "share_of_atoms": 0.286, "formation_energy_eV_per_atom": -0.633, "structure_is_from": "the Materials Project"}, {"formula": "MnRh4Ga3", "space_group": "R-3m", "share_of_atoms": 0.286, "formation_energy_eV_per_atom": -0.741, "structure_is_by_analogy": true}], "energy_above_that_mixture_meV_per_atom": 66}, "run_times": {"relaxation_and_ground_state": ["The learned potential PET-OMat, first guess at the structure, which DFT may not use (4 atoms): 7 s on 4 vCPUs (Intel Xeon).", "r²SCAN single point, 9 runs (spin-polarised): from 6 s (4 atoms, 192 k-points) to 22 s (16 atoms, 144 k-points, light settings) on 4 vCPUs (AMD EPYC), summing to 1.9 min.", "r²SCAN single point, 3 runs (spin-polarised): from 8 s (16 atoms, 144 k-points, light settings) to 35 s (16 atoms, 1,024 k-points) on 16 vCPUs (AMD EPYC), summing to 60 s.", "r²SCAN relaxation (4 atoms, 648 k-points, spin-polarised, 6 steps): 17 s on 4 vCPUs (AMD EPYC).", "r²SCAN relaxation, 7 runs (spin-polarised): from 9 s (8 atoms, 400 k-points, 2 steps) to 79 s (16 atoms, 1,024 k-points, 5 steps) on 16 vCPUs (AMD EPYC), summing to 3.4 min.", "r²SCAN single point with band energies (4 atoms, 4,096 k-points, bands at 337 k-points, spin-polarised): 13 s on 16 vCPUs (AMD EPYC).", "Together these used 82 vCPU-minutes."]}}